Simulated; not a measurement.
{"formula": "Mg2Ni", "space_group": "I4/mcm", "property": "core-level binding energy in X-ray photoemission", "of": {"line": "Mg 2p3/2"}, "method": {"name": "HSE06 without the valence electrons' spin–orbit coupling, with a core electron lifted to the Fermi level on one atom in a supercell of 24 atoms, and the valence electrons relaxed (ΔSCF)", "program": "dft", "known_error": "In our tests without moments, this calculation in HSE06 missed 25 measured lines of B to Ti by 0.45 eV on average, mostly on the low side."}, "notes": ["The energies are the calculation's own, with no measured line to set their scale. In the supercell, the DFT code's search for a lower state of the electrons was off. Satellites, vibrations and surfaces are left out."], "structure": {"cell": {"a": 6.174, "c": 5.288}, "sites": [["Mg", "8h", 0.1763, 0.6763, 0], ["Ni", "4a", 0, 0, 0.25]], "relaxed_in": "r²SCAN", "starting_structure": "a calculated one from the Alexandria database"}, "values": {"binding_energy_from_the_fermi_level_eV": 49.04, "counted_from": "the Fermi level"}, "ground_state": {"method": "r²SCAN", "program": "dft", "energy_above_hull_meV_per_atom": 0, "magnetic_order": "none"}, "notes_on_the_results": {"notes": ["The same calculation in plain r²SCAN gives 50.32 eV. Part of that difference is the core's own, and alike in all of the element's crystals."]}, "run_times": {"this_property": ["HSE06 single point (6 atoms, 300 k-points): 25 s on 16 vCPUs (Intel Xeon).", "HSE06 ΔSCF core-level binding energy from a ground state and a spin-polarised core-hole run (24 atoms, 75 k-points): 34 min on 16 vCPUs (Intel Xeon).", "r²SCAN single point (6 atoms, 300 k-points): 7 s on 4 vCPUs (Intel Xeon).", "r²SCAN ΔSCF core-level binding energy from a ground state and a spin-polarised core-hole run (24 atoms, 75 k-points): 2.4 min on 16 vCPUs (Intel Xeon).", "Together these used 9.9 vCPU-hours."]}}